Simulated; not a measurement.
{"formula": "C9H4CoN2O4", "space_group": "P2_1/c", "property": "electric field gradients and quadrupole couplings", "method": {"name": "r²SCAN+rVV10", "program": "dft", "known_error": "In our tests on 74 crystals, none a known magnet or with a U, 83 quadrupole couplings lay typically 10% from the measured ones, but small ones can be far off, and in four salts with nearly degenerate d orbitals Fe's Mössbauer splittings were mostly 1.6 to 3 times too large."}, "notes": ["The gradients are for atoms at rest. Vzz is the tensor's principal value of largest size. A coupling is the size of eQVzz/h, for the isotope's tabulated quadrupole moment Q (Stone, IAEA, INDC(NDS)-0833, 2021). A site's number counts its element's sites in the structure's order.", "The gradients are those of the magnetic state, whose order, uneven filling of the orbitals or slight distortion can give a site a gradient or an asymmetry that the structure's symmetry forbids. Where it makes a site's atoms differ, the largest is given. An NQR line leaves out the hyperfine field of that order, which would split it.", "Our tests had no ²H, and no ¹⁴N in a molecule. Where water or a CH₃, NH₃ or NH₄ group turns, a measured coupling is an average, and can be far smaller.", "The remaining notes are on the crystal's structure and ground state.", "Without a U, the gap in r²SCAN+rVV10 of a compound with moments on an open d shell can be several times too narrow.", "r²SCAN+rVV10 can choose the wrong magnetic order, or give one to a crystal that really has none."], "caution": "Some of these results are doubtful; see the notes after them.", "structure": {"cell": {"a": 9.899, "b": 5.936, "c": 15.555, "beta": 122.48}, "sites": [["Co", "4e", 0.0808, 0.2217, 0.3273], ["C", "4e", 0.1287, 0.5926, 0.4681], ["C", "4e", 0.1854, 0.052, 0.7029], ["C", "4e", 0.2524, 0.6196, 0.8058], ["C", "4e", 0.3487, 0.0984, 0.04], ["C", "4e", 0.3503, 0.5028, 0.2901], ["C", "4e", 0.3788, 0.6019, 0.5964], ["C", "4e", 0.3803, 0.7074, 0.3439], ["C", "4e", 0.4693, 0.243, 0.5714], ["C", "4e", 0.472, 0.1525, 0.8179], ["O", "4e", 0.071, 0.0591, 0.7218], ["O", "4e", 0.1381, 0.6223, 0.7135], ["O", "4e", 0.1609, 0.0936, 0.6182], ["O", "4e", 0.2666, 0.0286, 0.3688], ["N", "4e", 0.1898, 0.098, 0.9591], ["N", "4e", 0.2364, 0.7172, 0.548], ["H", "4e", 0.0066, 0.6465, 0.4181], ["H", "4e", 0.2126, 0.6324, 0.0701], ["H", "4e", 0.4467, 0.084, 0.5323], ["H", "4e", 0.4497, 0.1921, 0.2757]], "relaxed_in": "r²SCAN+rVV10", "starting_structure": "a measured one from the Crystallography Open Database"}, "values": {"sites": {"Co": {"Vzz_1e21_V_per_m2": -10.0, "asymmetry": 0.69, "Vzz_axis": "at 15° to its shortest bond (to O)", "isotope": "59Co", "quadrupole_coupling_size_MHz": 102, "highest_NQR_line_MHz": 20.7}, "C1": {"Vzz_1e21_V_per_m2": -3.2, "asymmetry": 0.64}, "C2": {"Vzz_1e21_V_per_m2": 4.03, "asymmetry": 0.55}, "C3": {"Vzz_1e21_V_per_m2": 3.74, "asymmetry": 0.42}, "C4": {"Vzz_1e21_V_per_m2": -2.31, "asymmetry": 0.27}, "C5": {"Vzz_1e21_V_per_m2": 2.02, "asymmetry": 0.41}, "C6": {"Vzz_1e21_V_per_m2": -2.62, "asymmetry": 0.11}, "C7": {"Vzz_1e21_V_per_m2": 1.74, "asymmetry": 0.51}, "C8": {"Vzz_1e21_V_per_m2": 3.17, "asymmetry": 0.23}, "C9": {"Vzz_1e21_V_per_m2": 2.23, "asymmetry": 0.23}, "O1": {"Vzz_1e21_V_per_m2": -13.2, "asymmetry": 0.74, "isotope": "17O", "quadrupole_coupling_size_MHz": 8.19, "highest_NQR_line_MHz": 2.26}, "O2": {"Vzz_1e21_V_per_m2": -14.0, "asymmetry": 0.49, "isotope": "17O", "quadrupole_coupling_size_MHz": 8.67, "highest_NQR_line_MHz": 2.49}, "O3": {"Vzz_1e21_V_per_m2": -14.8, "asymmetry": 0.06, "isotope": "17O", "quadrupole_coupling_size_MHz": 9.18, "highest_NQR_line_MHz": 2.75}, "O4": {"Vzz_1e21_V_per_m2": -10.7, "asymmetry": 0.84, "isotope": "17O", "quadrupole_coupling_size_MHz": 6.61, "highest_NQR_line_MHz": 1.79}, "N1": {"Vzz_1e21_V_per_m2": -4.37, "asymmetry": 0.88, "isotope": "14N", "quadrupole_coupling_size_MHz": 2.16, "highest_NQR_line_MHz": 2.09}, "N2": {"Vzz_1e21_V_per_m2": -4.38, "asymmetry": 0.61, "isotope": "14N", "quadrupole_coupling_size_MHz": 2.17, "highest_NQR_line_MHz": 1.95}, "H1": {"Vzz_1e21_V_per_m2": 2.77, "asymmetry": 0.04, "isotope": "2H", "quadrupole_coupling_size_MHz": 0.192, "highest_NQR_line_MHz": 0.146}, "H2": {"Vzz_1e21_V_per_m2": 2.76, "asymmetry": 0.15, "isotope": "2H", "quadrupole_coupling_size_MHz": 0.191, "highest_NQR_line_MHz": 0.15}, "H3": {"Vzz_1e21_V_per_m2": 2.87, "asymmetry": 0.03, "isotope": "2H", "quadrupole_coupling_size_MHz": 0.198, "highest_NQR_line_MHz": 0.15}, "H4": {"Vzz_1e21_V_per_m2": 2.85, "asymmetry": 0.07, "isotope": "2H", "quadrupole_coupling_size_MHz": 0.197, "highest_NQR_line_MHz": 0.151}}}, "ground_state": {"method": "r²SCAN+rVV10", "program": "dft", "energy_above_hull_meV_per_atom": 174, "magnetic_order": "antiferromagnetic"}, "notes_on_the_results": {"notes": ["By Löwdin's projections, Co's d orbitals hold 7.26 electrons, and dxy + dx²−y² − (dxz + dyz)/2 − dz² is −0.24, with z along the axis of Vzz. These counts move charge from anions to cations, so they compare only between sites with like neighbours, and to about 0.03 electron. A positive imbalance makes Vzz more positive, but uneven p orbitals, which aren't counted, often outweigh it.", "Where the asymmetry is near 1, Vzz's sign and axis say little."]}, "run_times": {"this_property": ["r²SCAN+rVV10 single point with electric field gradients (80 atoms, 60 k-points, spin-polarised): 3.4 min on 16 vCPUs (AMD EPYC).", "r²SCAN+rVV10 single point (80 atoms, 60 k-points, spin-polarised): 7.1 min on 16 vCPUs (Intel Xeon).", "Together these used 2.8 vCPU-hours."]}}